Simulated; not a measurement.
{"formula": "Y6CoRh2", "space_group": "P2_1/c", "property": "magnetic ground state among collinear orders", "method": {"name": "r²SCAN", "program": "dft", "known_error": "On metals of V to Ni other than oxides and halides in our tests, it told rightly whether a magnet has a net moment or is an antiferromagnet in 82 of 96, made strong magnets' net moments 14% too large on average, and gave moments to 13 of 22 that have no magnetic order. Its competing phases and elements may have used any of our builds. Put on one zero, their energies agreed within 0.13 meV per atom in nine of ten, but about one magnetic run in fifty ended in another state."}, "notes": ["r²SCAN puts the magnetic metals Cr, Fe and Co too low in energy beside many of their compounds, so one that has been made can seem unstable, most of all where that element is among its competing phases."], "values": {"magnetic_order": "none", "kind_of_order_is_decided_in_this_method": true, "net_moment_μB_per_formula_unit": 0.0}, "structure": {"cell": {"a": 6.524, "b": 7.279, "c": 11.453, "beta": 122.83}, "sites": [["Y", "4e", 0.105, 0.1792, 0.4344], ["Y", "4e", 0.2612, 0.6689, 0.4277], ["Y", "4e", 0.4016, 0.0447, 0.2519], ["Co", "2a", 0, 0, 0], ["Rh", "4e", 0.1862, 0.1176, 0.7288]], "relaxed_in": "r²SCAN", "starting_structure": "a calculated one from the Alexandria database"}, "ground_state": {"method": "r²SCAN", "program": "dft", "energy_above_hull_meV_per_atom": 63}, "notes_on_the_results": {"notes": ["No lower state came from starting with parallel spins."]}}